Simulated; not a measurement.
{"what": "Modifying a surface, as before an etch: added HCl, on β-Si₃N₄(10-10) with 4.5 NH₂ and 4.5 NH per nm²", "coverage": "4 HCl molecules in the cell, which is 3.0 per nm², or 2/3 for each (1×1) cell of the unreconstructed face", "series": "The coverage changes, through 1, 2, 4, 6 and 8 in the cell.", "method": "Plane-wave PAW DFT in our DFT code, with a smooth cutoff centred on 570 eV, a Γ-centred 2×2 mesh, a dipole correction, and Gaussian smearing of 0.02 eV, extrapolated to zero. Slabs and gases were relaxed in r²SCAN+rVV10. RPBE, rev-vdW-DF2 and HSE06 are single points on the r²SCAN+rVV10 structures and lattice, and of those only rev-vdW-DF2 has dispersion. The cell keeps the untreated lattice, so a modified layer can be strained. Energies have no zero-point, thermal or spin–orbit terms, and none is a barrier. Each slab's energy had a search for lower electronic states, spin-polarised ones included (a lighter one in HSE06). Each gas is the lowest of a few shapes, in each functional's own lowest spin, which needn't be the measured ground state.", "starting_surface": "H₃₀N₅₄Si₃₆, over 132.4 Å². The slab was cut from the bulk crystal, with six planes of Si. Its lowest layers are held at the bulk's places, and their cut bonds are capped with H. Its top was annealed with the learned potential PET-MAD-S 1.6, and r²SCAN+rVV10 then chose among several forms.", "search": "Basin hopping with short anneals, on the learned potentials PET-MAD-XS and PET-MAD-S (1.6), which have no spin, tried 7,149 structures, with the added atoms on the surface, in its bonds and beneath it. The lowest structures at a lower coverage (repeated at other sites), at a neighbouring coverage (after a further search) and with other added elements were also tried here, first on a learned potential. The structure shown was missed by this coverage's own search, and found by a further search from a neighbouring coverage's lowest. The surface's own atoms could move, but none was added or lost. A structure didn't count if a molecule had come off (but for a hydride that hydrogen bonds hold), if two like added atoms had bonded, if one lay among the held atoms, or if it stood over 6 Å above the starting top. DFT calculated 18 of them and relaxed 14, with PET-MAD-S choosing the optimiser's steps. The lowest in this cell needn't be the real surface's form, nor one that it can reach.", "known_errors": "This surface's values haven't been checked against measurements. On elemental metals, r²SCAN+rVV10 overbound 14 measured adatoms by a mean 12% of their bonds (0.41 eV), and RPBE erred by 5%. Against nine measured enthalpies of reactions among main-group gases, the bare electronic energies were off by a mean 2% (0.16 eV) in r²SCAN+rVV10, 8% in RPBE, 5% in rev-vdW-DF2 and 2% in HSE06. Against four of tungsten's fluorides, which also lack spin–orbit coupling, r²SCAN+rVV10 overbound by a mean 7% (0.9 eV). Removal energies haven't been checked against measurements, and aren't etch rates. They can jump by several eV between coverages, with how well the hole heals. Of about 1,600 whose remaining atoms another calculation also reached, a fifth were over 10% lower with the rest in its lowest known form. RPBE's removal energies can be far below the others'. In one test each on Si, TiN and HfO₂, relaxing the slabs in RPBE at its own volume raised them by 1, 5 and 19% (up to 0.65 eV), which closed under a fifth of that difference. A second search, twice as hard and from another seed, ended over 0.05 eV a cell above or below the first in 3 of 78 plain overlayers, and in 33 of 76 rebuilt layers. Those 33 differed by a median 3% of the mean reaction energy (0.04 eV), and four by over 10%. On the same structures and one k-point, VASP differed from our DFT code by a mean 0.7% in both 173 reaction energies (0.01 eV) and 100 removal energies (0.03 eV).", "lowest_structure_in_r²SCAN+rVV10": "The added atoms lie on the surface, and break none of its back bonds. Still whole: 0 of the 4 HCl. Formed, and still on the surface: 2 NH₃ (2 bonded to an atom of the surface) and 1 NH₄⁺.", "reaction_energies_eV (negative is downhill)": [{"reaction": "HCl(g) → HCl(surface, split or whole)", "mean_from_the_starting_surface": {"r²SCAN+rVV10": -1.32, "RPBE": -0.82, "rev-vdW-DF2": -1.26, "HSE06": -1.08}, "methods_on_its_sign": "they agree", "mean_from_2_to_4_in_the_cell": {"r²SCAN+rVV10": -1.21, "RPBE": -0.73, "rev-vdW-DF2": -1.15, "HSE06": -0.98}}], "taking_off_an_atom": {"about": "The energy to take one atom of the surface into the gas, alone or with ligands from within 5 Å. PET-MAD-S ranked up to 12 unlike atoms that have enough within that reach, mostly with only their own and the nearest others, and DFT relaxed what the easiest of those left behind. That had no further search, so each value is an upper bound on its reaction's energy in this cell. A lone atom was taken from a modified site. Bonds and moves are net changes, since a like atom can drop into the hole. Only these products were tried.", "from_this_surface": [{"leaves_as": "NH₃(g)", "its_unpaired_electrons_in_r²SCAN+rVV10": 0, "energy_eV": {"r²SCAN+rVV10": 1.22, "RPBE": 0.69, "rev-vdW-DF2": 1.16, "HSE06": 1.0}, "methods_on_the_sign": "they agree", "bonds_cut": {"Si–N": 1}, "net_bonds_gained_by_the_rest": {"Si–Cl": 1}, "its_ligands": "It had 3 of its 3 ligands already.", "atoms_tried": 12, "largest_move_of_the_rest_Å": 2.79}]}, "the_modified_layer": {"about": "All in r²SCAN+rVV10, as means over each group. For the surface's own atoms, two numbers are the values before and after the modification. Bonds are judged by distance. A back bond joins two of the starting surface's atoms, other than H and terminal groups, and counts as broken once it's 25% longer or another atom has gone into it. ICOHP (more negative for a stronger covalent bond, and not a bond energy) and the bond order ICOBI come from our DFT code's own, still provisional projection, and compare only between bonds of the same elements. Bader's charges are left out where their basins are in doubt. Löwdin's depend on the projection, and show only trends.", "added_atoms": [{"atoms": "3 Cl, held by hydrogen bonds alone", "Bader_charge_e": -0.79, "Löwdin_charge_e": -0.65}, {"atoms": "1 Cl, bonded to 1 Si", "height_over_those_Å": 2.09, "Bader_charge_e": -0.8, "Löwdin_charge_e": -0.3, "Cl–Si": {"length_Å": 2.101, "ICOHP_eV": -6.81, "ICOBI": 0.77}}, {"atoms": "4 H, bonded to 1 N", "height_over_those_Å": 0.36, "Bader_charge_e": 0.47, "Löwdin_charge_e": 0.34, "H–N": {"length_Å": 1.042, "range_Å": [1.01, 1.06], "ICOHP_eV": -8.36, "ICOBI": 0.77}}], "lowest_and_highest_added_atom_over_the_starting_top_Å": [-0.31, 1.94], "mean_distance_to_the_nearest_like_added_atom_Å": {"Cl": 4.97, "H": 2.64}, "the_surface's_atoms": [{"atoms": "2 N, bonded to 1 H of the added atoms", "rise_Å": -0.01, "Bader_charge_e": [-1.57, -1.51], "change_of_Löwdin_charge_e": 0.19}, {"atoms": "1 N, bonded to 2 H of the added atoms", "rise_Å": 1.47, "Bader_charge_e": [-1.57, -1.15], "change_of_Löwdin_charge_e": 0.33}, {"atoms": "1 Si, bonded to 1 Cl of the added atoms", "rise_Å": -0.05, "Bader_charge_e": [3.21, 3.17], "change_of_Löwdin_charge_e": -0.1, "back_bonds_an_atom": {"before": 3.0, "kept": 3.0}, "kept_back_bonds": {"to": "N", "length_Å": [1.733, 1.713], "ICOHP_eV": [-8.15, -8.33], "ICOBI": [0.793, 0.834]}}], "broken_back_bonds_in_the_cell": 0, "held_by_hydrogen_bonds_alone": {"NH₄⁺": 1, "Cl⁻": 3}}, "levels_eV": {"about": "The edges are the highest filled and lowest empty levels on the mesh, from the vacuum over the top face. The whole slab's are often states of its untreated back, so the upper half's take only levels with a third or more of their weight above about the starting slab's middle, and can jump by 1 eV or more as a level crosses that share. They are a thin slab's, which may be surface states, and aren't the bulk's ionisation energy or electron affinity.", "edges": {"r²SCAN+rVV10": {"before": {"whole_slab": [-4.79, -0.71], "upper_half": [-4.79, -0.71]}, "after": {"whole_slab": [-5.53, -1.15], "upper_half": [-5.53, -1.15]}}, "HSE06": {"before": {"whole_slab": [-5.43, -0.76], "upper_half": [-5.43, -0.76]}, "after": {"whole_slab": [-6.2, -1.1], "upper_half": [-6.2, -1.1]}}}, "rise_of_the_vacuum_level_over_the_held_atoms'_potential": {"r²SCAN+rVV10": 1.05, "RPBE": 1.06, "rev-vdW-DF2": 1.01, "HSE06": 1.09}}, "other_structures": {"others_that_r²SCAN+rVV10_relaxed_to_within_0.01_to_0.2_eV_a_cell": 5, "some_with_other_sites_or_bonds (which needn't be the next lowest)": [{"r²SCAN+rVV10_energy_above_this_one_eV_a_cell": 1.33, "added_atoms": "4 H bonded to 1 N; 3 Cl held by hydrogen bonds alone; 1 Cl bonded to 1 Si. Broken bonds of the surface's own: 1."}]}, "structure": {"about": "Relaxed in r²SCAN+rVV10, in Cartesian Å, and without its 60 deepest atoms.", "cell": [[11.558, 0.0, 0.0], [-1.572, 11.451, 0.0], [0.0, 0.0, 29.0]], "added": ["H 2.75 10.95 13.02", "H 3.91 10.59 11.83", "Cl 4.71 2.61 11.37", "Cl 8.82 6.06 11.34", "Cl 5.50 9.55 11.24", "H 5.48 4.54 10.99", "Cl -1.00 11.01 10.89", "H 8.45 2.55 10.77"], "others": ["N 2.96 11.02 12.03", "H 4.55 0.58 11.77", "H 2.26 10.47 11.47", "H 10.49 1.81 11.15", "H 3.90 7.77 11.14", "H 0.43 9.11 11.03", "H 8.12 4.20 11.00", "H 2.78 6.48 10.99", "H 6.68 5.77 10.92", "H 1.88 8.34 10.90", "H 6.84 3.04 10.88", "H 9.52 0.53 10.87", "H 5.01 6.12 10.84", "N 1.34 9.14 10.60", "N 5.76 5.45 10.56", "N 9.77 1.45 10.54", "N 3.47 7.06 10.54", "N 7.77 3.33 10.54", "H 9.07 7.01 9.30", "H 4.07 1.40 9.29", "H 2.02 3.14 9.28", "H 6.74 9.08 9.28", "H 4.92 10.66 9.26", "H -0.55 5.36 9.26", "Si 1.34 9.23 8.86", "Si 10.05 1.58 8.83", "Si 3.51 7.31 8.83", "Si -0.87 11.15 8.80", "Si 7.89 3.50 8.73", "Si 5.72 5.44 8.73", "N 0.14 1.27 8.40", "N 0.76 10.80 8.39", "N 2.96 8.88 8.38", "N 9.53 3.17 8.38", "N 5.14 6.99 8.34", "N 7.33 5.06 8.31", "N -0.23 5.27 8.30", "N 4.77 10.97 8.30", "N 1.98 3.34 8.29", "N 9.16 7.17 8.29", "N 6.96 9.07 8.29", "N 4.14 1.44 8.28", "N 4.65 4.23 8.17", "N 0.28 8.05 8.15", "N 2.46 6.13 8.15", "N 9.65 9.96 8.14", "N 9.02 0.40 8.13", "N 6.84 2.31 8.12", "Si 10.19 8.37 7.68", "Si 0.81 6.47 7.68", "Si 3.00 4.55 7.68", "Si 5.18 2.64 7.68", "Si 7.99 10.27 7.67", "Si 7.37 0.71 7.67", "Si 3.86 9.92 7.31", "Si 1.06 2.29 7.31", "Si 3.24 0.38 7.31", "Si 10.44 4.21 7.31", "Si 6.06 8.04 7.29", "Si 8.26 6.13 7.29"]}, "run_times": ["r²SCAN+rVV10 relaxation of the starting surface in our DFT code, with other functionals' single points (120 atoms): 302 s on 16 vCPUs (AMD EPYC).", "r²SCAN+rVV10 relaxations of a gas in our DFT code, with other functionals' single points, 2 runs (2 to 4 atoms): 56 to 291 s each on 8 vCPUs (AMD EPYC).", "relaxations with the treatment undone, on the learned potential PET-MAD-S (1.6): 79 s on 16 vCPUs (AMD EPYC 9755).", "HSE06 single points in our DFT code, from r²SCAN+rVV10's states, 2 runs (120 to 128 atoms): 30 to 56 s each on one H100.", "basin hopping on the learned potentials PET-MAD-XS and PET-MAD-S (1.6), 4 runs (128 atoms): 2,277 to 3,438 s each on 16 vCPUs (AMD EPYC, Intel Xeon).", "r²SCAN+rVV10 relaxations of a coverage's candidates in our DFT code, with other functionals' single points, 2 runs (128 atoms): 741 to 6,614 s each on 16 vCPUs (AMD EPYC 9755, Intel Xeon).", "relaxations with a learned potential, and not DFT, 3 runs (128 atoms): 1 to 4 s each on one shared H100.", "r²SCAN+rVV10 relaxations of the surfaces that products leave behind, in our DFT code, with other functionals' single points (124 atoms): 1,527 s on 16 vCPUs (Intel Xeon 6975P-C)."]}